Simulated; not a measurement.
{"formula": "KMnNpSe3", "space_group": "P2_1/m", "property": "magnetic ground state among collinear orders", "method": {"name": "r²SCAN+rVV10", "program": "dft", "known_error": "On compounds of Ce, Yb and the actinides in our tests, it told rightly whether a magnet has a net moment or is an antiferromagnet in 29 of 41, and gave moments to 30 of 43 that have no magnetic order."}, "notes": ["The moments are spins alone, and a site's is that within a sphere whose radius is about 0.4 of its atom's shortest bond.", "A label such as Se1 counts that element's sites, in the structure's order.", "A partly filled 5f shell has several states in r²SCAN, and a calculation can end in one that is up to 0.1 eV per atom above the lowest, with another gap and another ranking of the magnetic orders.", "The moments on neptunium are the spins alone, without the orbital moment, which opposes the spin and is usually as large or larger. The real moments on neptunium, and their order, may be quite different, or they may vanish.", "r²SCAN puts the filled 5f levels of neptunium too high and the empty ones too low, so the real gap may be much wider than r²SCAN's."], "caution": "Some of these results are doubtful; see the notes after them.", "values": {"magnetic_order": "antiferromagnetic", "kind_of_order_is_decided_in_this_method": true, "net_moment_μB_per_formula_unit": 0.0, "site_moments_μB": {"Mn": [4.05, -4.05], "Np": [3.65, -3.65], "Se1": [0.06, -0.06], "Se2": [0.06, -0.06]}, "list_of_orders": [{"order": "the ground state's order (spins opposed in all of the Mn–Mn pairs at 3.08 Å, all of the Mn–Np pairs at 3.56 Å, none of the Np–Np pairs at 4.17 Å and none of the Mn–Np pairs at 7.12 Å)", "energy_meV_per_magnetic_atom": -237}, {"order": "spins opposed in all of the Mn–Mn pairs at 3.08 Å, all of the Mn–Np pairs at 3.56 Å, none of the Np–Np pairs at 4.17 Å and all of the Mn–Np pairs at 7.12 Å", "energy_meV_per_magnetic_atom": -237}, {"order": "spins opposed in all of the Mn–Mn pairs at 3.08 Å, all of the Mn–Np pairs at 3.56 Å, all of the Np–Np pairs at 4.17 Å and none of the Mn–Np pairs at 7.12 Å", "energy_meV_per_magnetic_atom": -229}, {"order": "Mn opposed to Np (spins opposed in none of the Mn–Mn pairs at 3.08 Å, all of the Mn–Np pairs at 3.56 Å, none of the Np–Np pairs at 4.17 Å and all of the Mn–Np pairs at 7.12 Å)", "energy_meV_per_magnetic_atom": -155}, {"order": "parallel spins", "energy_meV_per_magnetic_atom": 0}]}, "structure": {"cell": {"a": 9.01, "b": 4.231, "c": 9.579, "beta": 104.56}, "sites": [["K", "2e", 0.1945, 0.25, 0.2273], ["Mn", "2e", 0.0802, 0.25, 0.5989], ["Np", "2e", 0.6689, 0.25, 0.1474], ["Se", "2e", 0.1083, 0.25, 0.8614], ["Se", "2e", 0.5484, 0.25, 0.8374], ["Se", "2e", 0.7989, 0.25, 0.4741]], "relaxed_in": "r²SCAN+rVV10", "starting_structure": "a calculated one from the Alexandria database"}, "ground_state": {"method": "r²SCAN+rVV10", "program": "dft", "energy_above_hull_meV_per_atom": 19}, "notes_on_the_results": {"notes": ["By their coarse meshes of k-points, the list's energies can be several meV off.", "Spins are opposed in all of the Mn–Mn pairs at 2.96 Å and in all of the Mn–Np pairs at 3.57 Å.", "This is the lowest state found from 26 collinear starts. The list's distances and energies, per Mn or Np atom, are from rougher runs with fewer k-points, on the structure relaxed from parallel spins. With the two compared states relaxed and with the full k-points, this state lies 251 meV per Mn or Np atom below parallel spins. The list leaves out further states, from −229 up. In the list, the state at 0 is a metal.", "Parallel spins stay a metal, where this order has a gap. They may have missed a filling of the orbitals that would give them one too, so the difference between the two may not be a coupling of the spins.", "Its bands and formation energy have no values with spin–orbit coupling, since the further runs for that didn't find the crystal's gap again, even without the coupling.", "The sizes of their spin moments in μB with the coupling, and in brackets without it, are: Mn 4.05 (4.06), Np 3.52 (3.67)."]}}